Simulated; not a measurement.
{"formula": "C14H15Cl2HgN3", "space_group": "P-1", "property": "refractive index and optical absorption", "method": {"name": "r²SCAN+rVV10 by independent particles, moved to HSE06's gap, without excitons, local fields, phonons or spin–orbit coupling", "program": "dft", "known_error": "In our tests on three crystals of molecules or rare-gas atoms the refractive index was 6 to 9% too high, partly because their relaxed cells are denser than the measured ones."}, "notes": ["Local fields, which are strong in a molecule or a molecular ion, would lower the index most along its bonds, and can halve the birefringence. If p, d or f levels of Hg form a band edge, spin–orbit coupling mixes them, which can brighten a weak or forbidden transition, though not one that parity forbids, and can shrink the spread between polarisations.", "The onsets rest on HSE06's gap, which is too narrow in such crystals, and leave out excitons, which lower a real edge and so take back much of that error, or reverse it. In our two tests, that gap lay 0.3 and 0.4 eV above the measured edge of absorption.", "Coordinates of k are in the reciprocal axes of the conventional cell."], "caution": "The crystal's structure or ground state is in some doubt; see the notes after the results.", "structure": {"cell": {"a": 8.537, "b": 8.915, "c": 10.137, "alpha": 74.15, "beta": 80.11, "gamma": 81.14}, "sites": [["N", "2i", 0.0855, 0.1993, 0.4102], ["N", "2i", 0.2388, 0.012, 0.5485], ["N", "2i", 0.3855, 0.3526, 0.9344], ["H", "2i", 0.0211, 0.7476, 0.9029], ["H", "2i", 0.0548, 0.622, 0.7036], ["H", "2i", 0.1465, -0.0055, 0.1171], ["H", "2i", 0.1501, 0.4502, 0.9893], ["H", "2i", 0.2396, 0.5256, 0.8172], ["H", "2i", 0.275, 0.8716, 0.3283], ["H", "2i", 0.2642, 0.9933, 0.809], ["H", "2i", 0.2977, 0.5808, 0.955], ["H", "2i", 0.2968, 0.4452, 0.1691], ["H", "2i", 0.4052, 0.8359, 0.4895], ["H", "2i", 0.3836, 0.8855, 0.0229], ["H", "2i", 0.389, 0.3686, 0.7253], ["H", "2i", 0.4179, 0.3374, 0.3792], ["H", "2i", 0.4199, 0.6761, 0.2193], ["H", "2i", 0.4462, 0.1773, 0.8244], ["Hg", "2i", 0.0538, 0.2879, 0.5931], ["C", "2i", 0.0173, 0.267, 0.2964], ["C", "2i", 0.0374, 0.1975, 0.1876], ["C", "2i", 0.1323, 0.0539, 0.1992], ["C", "2i", 0.1805, 0.0613, 0.4241], ["C", "2i", 0.2041, 0.985, 0.3169], ["C", "2i", 0.2613, 0.4846, 0.9242], ["C", "2i", 0.3512, 0.8951, 0.5707], ["C", "2i", 0.3606, 0.8978, 0.8147], ["C", "2i", 0.3923, 0.3496, 0.1721], ["C", "2i", 0.4146, 0.8367, 0.6981], ["C", "2i", 0.4274, 0.8371, 0.9348], ["C", "2i", 0.4474, 0.2897, 0.0541], ["C", "2i", 0.4543, 0.3021, 0.8099], ["C", "2i", 0.4607, 0.2878, 0.2911], ["Cl", "2i", -0.0003, 0.2855, 0.8306], ["Cl", "2i", 0.2299, 0.5353, 0.4947]], "relaxed_in": "r²SCAN+rVV10", "starting_structure": "a measured one from the Crystallography Open Database"}, "values": {"refractive_index_at_long_wavelengths": 2.02, "electronic_permittivity": 4.09, "refractive_index_at_589_nm": 2.37, "refractive_index_at_589_nm_by_polarisation": {"at 38° from a": 1.65, "at 39° from b": 1.94, "at 36° from c": 3.23}, "birefringence_at_long_wavelengths": 0.854, "birefringence_at_589_nm": 1.575, "abbe_number": null, "onset_of_direct_absorption_at_1_per_μm_eV": 2.52, "onset_above_band_gap_eV": 0.04, "onset_of_direct_absorption_at_10_per_μm_eV": 2.55, "direct_absorption_at_589_nm_per_μm": 0, "efficiency_of_an_ideal_solar_cell_0.5_μm_thick_by_direct_absorption_percent": 11.4}, "ground_state": {"method": "r²SCAN+rVV10", "program": "dft", "energy_above_hull_meV_per_atom": 218, "magnetic_order": "none"}, "notes_on_the_results": {"notes": ["Every transition is moved up by 0.58 eV, which makes the least direct gap 2.52 eV, as in HSE06. The band gap in HSE06 is 2.48 eV, and without phonons nothing is absorbed between the two.", "The transition across r²SCAN+rVV10's least direct gap, at a point near k = (0.07, 0, 0.28), is weak: its Kane energy 2|p|²/m is 0.25 eV, as a mean over polarisations. The first transition at that point whose mean Kane energy is 1 eV or more lies 0.17 eV higher. But absorption is strong just above that gap, so the transition across the least direct gap doesn't describe the edge.", "Some polarisation reaches 1 per μm at 2.52 eV, and at 3.63 eV all of them do, a spread of 1.11 eV. The first polarisation lies at 38° from c and the last at 35° from c, 65° apart. In between, the strongest absorption falls back to 1.5 per μm, at 3.22 eV.", "Up to 10 eV, the mean ε₂, smoothed by 0.1 eV, has 5 peaks, of which the lowest in energy and the most prominent are 10 at 2.7 eV, 1.8 at 4.9 eV, 3.1 at 6.1 eV and 2.1 at 7.8 eV.", "The mean index rises by 1.3108 from 656 to 486 nm, for an Abbe number of 1.0, which doesn't count, since the crystal absorbs at or near those wavelengths.", "Sunlight (AM1.5G) offers 6.4 mA/cm² above the band gap of 2.48 eV, of which a film 500 nm thick on a mirror, with no reflection at its front, absorbs 5.7. With only the radiative loss of a perfect absorber with that gap, a film's efficiency would be 11.4%.", "The remaining notes are on the crystal's structure and ground state.", "Its volume ends 6% smaller than in the measured structure from which it began. The calculation leaves out thermal and zero-point expansion.", "In our tests on crystals of molecules, so narrow a gap in r²SCAN+rVV10 was typically 25 to 40% narrower than HSE06's, which may itself be too narrow."]}, "run_times": {"this_property": ["HSE06 single point with band energies (70 atoms, 12 k-points, bands at 7 k-points): 51 s on 32 vCPUs (Intel Xeon).", "r²SCAN+rVV10 single point with independent-particle optics (70 atoms, 32 k-points, 293 bands, k·p interpolation between the k-points): 2.0 min on 16 vCPUs (Intel Xeon).", "r²SCAN+rVV10 single point with independent-particle optics (70 atoms, 32 k-points, 1 k-point for the optics, 92 empty bands): 59 s on 16 vCPUs (Intel Xeon).", "Together these used 75 vCPU-minutes."]}}